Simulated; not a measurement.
{"material": "amorphous SiO₂/largely crystalline HfO₂ with an oxide layer of 75% Tc and 25% Ba", "family": "dipole layers between amorphous silica and largely crystalline hafnia", "design": {"dopant": "Tc", "codopant": "Ba", "share": 25}, "added_cations_1e14_per_cm2": {"Ba": 1.81, "Tc": 5.44}, "method": "Learned potentials made this structure. NEP89 quenched the two films, and PET-MAD relaxed them, and then, with every mass set to 25 u, melted the middle of the stack at 5000 K, held it at 3200 K for 4.5 ps, cooled it to 1400 K in 9 ps and then to 100 K, and relaxed it. r²SCAN at 500 eV (PAW, Γ point, dipole correction) then relaxed it for up to 12 steps, towards 0.12 eV/Å. Atoms tagged 0 stayed where the potentials put them, and those tagged 2 moved as one body. The undoped stacks' and crystalline oxides' values were calculated beforehand in the DFT code, with the same PAW files. A threshold shift is the vacuum step of a blank, which is the same stack with a layer of HfO₂, less this stack's. In trials with Tc alone, no chain of bonds joined the silica to the hafnia in 8 of 11 cells. The shift of such a cell is that of two separate faces with the oxide between them, and not of a bonded gate stack.", "check_against_measurements": "This method missed its check: for six elements, differences between mean shifts were 0.32 V off, where 0.25 was allowed and predicting no change gives 0.44. That supports a large change's direction, and not its size. The other quantities are unchecked. No measured shift was compared for Ba. No measured shift was compared for Tc.", "limits": "There is no silicon channel, gate metal or fixed charge, and the layer was put at the interface by hand. The potentials have no explicit long-range electrostatics. PET-MAD's energies favour large dipoles more than r²SCAN's do, so it probably exaggerates differences between layers. The slab's free faces can set its gap. The melt's height is fixed by an assumed volume for each oxide, which the added thickness mostly repeats.", "note": "This is one small glass. Its step scatters from glass to glass by 0.6 to 1.2 V, depending on the layer, so only the mean of many is a prediction. A state's shares are as the DFT code divides it among the atoms, and another division would give other shares.", "zero_of_the_shifts": "The blank only adds HfO₂ to HfO₂, which should shift nothing, yet its vacuum step lies 0.26 ± 0.05 V from that of the stack with no layer, for an unknown cause. So the zero of these shifts is unsure by about that much, and those from the blank were mostly more negative than the measured ones.", "r2SCAN": {"vacuum_step_hafnia_less_silica_eV": -1.364, "slab_gap_eV": 1.575, "highest_filled_state_shares": {"O": 0.95, "Si": 0.04, "Hf": 0.0, "Tc": 0.0, "Ba": 0.02}, "lowest_empty_state_shares": {"O": 0.48, "Si": 0.01, "Hf": 0.0, "Tc": 0.51, "Ba": 0.0}, "threshold_shift_V": -0.156, "largest_force_left_eV_per_angstrom": 0.447, "dopants": {"Ba": {"effective_coordination_number": 5.83, "oxygen_bond_angstrom": 2.735, "share_of_its_oxygens_on_Si": 0.15, "share_of_its_oxygens_on_Hf": 0.31}, "Tc": {"effective_coordination_number": 3.96, "oxygen_bond_angstrom": 1.72, "share_of_its_oxygens_on_Si": 0.12, "share_of_its_oxygens_on_Hf": 0.24}}, "Si_O_Si_bridges": 46, "oxygens_on_one_Si": 4, "O_O_bonds": 0}, "structure_from_the_learned_potentials": {"cell_angstrom": [10.5, 10.5, 32.0], "elements": "O Si O Si O O O Si O O Si Si O O Si Si O Si O Si O O O O O O Si O O Si Si O Si O O O O O O O O O Si O Si Si Si Si O O O O O O O O Si Si O O O O Si Si O O Si O O O O Si O O Hf O Hf O O O O O O O Hf Hf O Hf O O O O O O O O O O O Hf O Hf O O O Hf Hf O Hf O Hf O O O O Hf O O O O O Hf Hf Hf O Hf O Hf O O O O O Hf Hf O Hf Hf Hf O Hf O Hf O Tc O Tc O O O Tc O Tc O O O O Ba O Tc O O O O O O O O O O Ba O O O Tc", "tags": "1001101011100111000101100011100111001000000110010111100010001011001111101211211111111112221221112222222121112221222121212221111122212112222111221111111111111111111111111111111", "positions_angstrom": [[0.084, 4.724, 12.139], [8.084, 5.656, 6.707], [2.458, 1.23, 7.904], [0.596, 1.508, 11.941], [4.074, 6.071, 10.007], [4.621, 7.228, 5.612], [2.348, 3.232, 9.945], [8.967, 0.831, 7.292], [4.078, 7.184, 12.343], [5.856, 7.948, 10.449], [2.787, 3.246, 11.494], [7.81, 8.662, 6.909], [7.625, 8.585, 8.542], [9.078, 6.58, 11.142], [3.18, 6.263, 11.332], [6.564, 9.145, 9.622], [8.011, 5.58, 8.336], [2.859, 3.557, 5.874], [8.404, 7.239, 6.38], [6.629, 4.783, 12.842], [5.014, 1.647, 7.35], [10.155, 8.276, 13.007], [9.676, 2.26, 11.711], [6.356, 9.006, 6.277], [0.539, 3.223, 8.072], [4.599, 8.04, 8.076], [5.626, 2.412, 11.369], [9.031, 4.233, 10.142], [6.567, 6.405, 12.493], [5.016, 5.669, 6.026], [3.93, 6.607, 8.502], [7.253, 10.063, 10.749], [1.232, 7.375, 9.328], [3.001, 4.788, 12.001], [9.648, 1.973, 6.343], [4.716, 5.544, 7.604], [1.086, 0.844, 10.519], [10.43, 6.488, 9.06], [6.643, 5.344, 5.942], [5.637, 10.237, 8.865], [2.336, 6.854, 8.26], [2.965, 3.714, 7.486], [6.07, 1.26, 8.497], [5.952, 3.967, 11.599], [5.642, 7.64, 12.034], [10.417, 3.417, 6.553], [4.815, 8.59, 6.546], [6.896, 10.303, 12.301], [9.85, 0.458, 8.586], [9.726, 9.647, 10.914], [6.307, 1.31, 12.372], [1.69, 2.559, 12.455], [1.796, 7.01, 10.855], [3.967, 4.629, 5.279], [7.546, 1.38, 7.85], [0.984, 8.976, 9.151], [9.713, 9.73, 12.529], [3.644, 0.997, 6.761], [3.87, 9.921, 6.331], [9.304, 4.615, 6.322], [4.049, 2.278, 11.654], [1.226, 3.705, 5.571], [9.067, 5.791, 9.648], [9.293, 3.822, 11.685], [8.76, 9.914, 6.504], [3.258, 1.998, 5.515], [0.168, 10.235, 9.746], [0.324, 0.315, 12.995], [5.978, 2.158, 9.816], [5.88, 4.538, 14.203], [5.914, 9.071, 12.787], [2.073, 2.758, 8.438], [10.18, 4.901, 21.042], [3.191, 9.114, 24.899], [8.434, 3.749, 21.304], [8.447, 7.713, 23.046], [1.438, 8.0, 25.184], [1.389, 7.729, 23.03], [1.665, 10.474, 22.453], [1.72, 3.674, 19.211], [10.131, 10.146, 21.096], [8.427, 5.163, 22.829], [8.418, 2.457, 22.993], [8.852, 8.982, 19.093], [3.199, 1.242, 22.645], [3.192, 6.386, 22.568], [1.257, 8.922, 19.17], [10.189, 0.087, 26.287], [8.438, 4.185, 26.713], [4.937, 4.184, 26.721], [4.651, 3.487, 19.201], [8.44, 1.379, 26.662], [1.441, 9.439, 26.711], [4.991, 7.745, 23.001], [4.915, 5.222, 22.867], [1.445, 5.221, 22.835], [10.188, 9.115, 24.898], [8.437, 9.437, 26.713], [4.938, 6.627, 26.664], [3.19, 5.334, 26.289], [10.186, 1.337, 24.703], [3.191, 0.084, 26.29], [1.436, 6.629, 26.656], [10.152, 2.422, 21.072], [1.435, 1.38, 26.66], [10.166, 1.095, 22.542], [10.166, 6.27, 22.599], [6.641, 4.886, 21.065], [6.689, 0.085, 26.289], [3.191, 3.865, 24.898], [8.437, 2.749, 25.187], [8.398, 10.438, 22.834], [6.685, 3.866, 24.9], [3.19, 1.338, 24.707], [4.939, 9.436, 26.717], [1.391, 3.784, 21.356], [6.683, 6.588, 24.707], [1.409, 2.488, 23.039], [6.686, 9.116, 24.897], [8.798, 4.933, 16.621], [10.188, 6.587, 24.703], [8.437, 8.0, 25.187], [6.687, 5.334, 26.291], [1.285, 8.857, 21.305], [3.188, 7.988, 21.166], [8.456, 8.954, 21.386], [8.203, 3.74, 19.117], [5.136, 8.83, 21.214], [1.441, 4.187, 26.713], [3.19, 6.588, 24.706], [4.942, 1.378, 26.666], [4.976, 2.488, 23.027], [8.44, 6.626, 26.657], [4.937, 3.789, 21.367], [6.692, 6.276, 22.605], [10.19, 3.863, 24.898], [4.939, 7.998, 25.188], [1.44, 2.749, 25.186], [10.19, 5.335, 26.286], [3.162, 9.446, 16.866], [6.697, 1.069, 22.498], [5.187, 7.655, 16.64], [4.938, 2.748, 25.19], [6.687, 1.34, 24.706], [10.317, 8.292, 18.358], [1.135, 0.641, 15.793], [10.32, 1.653, 16.115], [10.351, 8.778, 16.76], [10.315, 2.065, 17.803], [4.738, 8.954, 19.163], [4.711, 9.115, 17.402], [6.165, 4.585, 17.247], [10.266, 6.433, 12.847], [10.408, 3.022, 15.111], [1.313, 6.399, 13.556], [10.415, 6.62, 18.367], [8.788, 0.84, 15.967], [4.032, 5.466, 15.215], [6.756, 7.631, 21.087], [3.137, 2.964, 18.492], [3.158, 2.419, 21.076], [3.05, 1.287, 18.453], [10.156, 7.626, 21.085], [8.135, 4.157, 12.743], [6.812, 10.151, 20.888], [6.712, 2.374, 21.011], [7.632, 6.526, 18.538], [3.163, 3.516, 16.878], [9.216, 6.082, 14.072], [8.275, 10.15, 13.124], [7.874, 1.084, 18.499], [3.198, 4.972, 21.079], [5.774, 10.395, 17.001], [4.772, 10.484, 22.34], [7.7, 4.968, 17.892]]}, "structure_after_r2SCAN": {"cell_angstrom": [10.5, 10.5, 32.0], "elements": "O Si O Si O O O Si O O Si Si O O Si Si O Si O Si O O O O O O Si O O Si Si O Si O O O O O O O O O Si O Si Si Si Si O O O O O O O O Si Si O O O O Si Si O O Si O O O O Si O O Hf O Hf O O O O O O O Hf Hf O Hf O O O O O O O O O O O Hf O Hf O O O Hf Hf O Hf O Hf O O O O Hf O O O O O Hf Hf Hf O Hf O Hf O O O O O Hf Hf O Hf Hf Hf O Hf O Hf O Tc O Tc O O O Tc O Tc O O O O Ba O Tc O O O O O O O O O O Ba O O O Tc", "tags": "1001101011100111000101100011100111001000000110010111100010001011001111101211211111111112221221112222222121112221222121212221111122212112222111221111111111111111111111111111111", "positions_angstrom": [[-0.012, 4.732, 12.212], [8.084, 5.656, 6.707], [2.458, 1.23, 7.904], [0.573, 1.527, 11.928], [4.07, 6.061, 10.001], [4.621, 7.228, 5.612], [2.315, 3.275, 9.934], [8.967, 0.831, 7.292], [4.062, 7.219, 12.315], [5.861, 7.963, 10.454], [2.765, 3.273, 11.473], [7.81, 8.662, 6.909], [7.625, 8.585, 8.542], [9.035, 6.573, 11.142], [3.178, 6.286, 11.32], [6.567, 9.152, 9.626], [8.011, 5.58, 8.336], [2.859, 3.557, 5.874], [8.404, 7.239, 6.38], [6.516, 4.814, 12.832], [5.014, 1.647, 7.35], [10.016, 8.285, 13.035], [9.648, 2.274, 11.739], [6.356, 9.006, 6.277], [0.539, 3.223, 8.072], [4.599, 8.04, 8.076], [5.6, 2.458, 11.339], [9.028, 4.241, 10.162], [6.555, 6.437, 12.497], [5.016, 5.669, 6.026], [3.93, 6.607, 8.502], [7.26, 10.082, 10.74], [1.232, 7.377, 9.323], [2.956, 4.815, 12.001], [9.648, 1.973, 6.343], [4.716, 5.544, 7.604], [1.06, 0.875, 10.5], [10.43, 6.488, 9.06], [6.643, 5.344, 5.942], [5.637, 10.237, 8.865], [2.336, 6.854, 8.26], [2.965, 3.714, 7.486], [6.07, 1.26, 8.497], [5.903, 4.023, 11.527], [5.633, 7.669, 12.042], [10.417, 3.417, 6.553], [4.815, 8.59, 6.546], [6.871, 10.352, 12.285], [9.85, 0.458, 8.586], [9.735, 9.652, 10.929], [6.272, 1.354, 12.338], [1.669, 2.582, 12.434], [1.788, 7.02, 10.852], [3.967, 4.629, 5.279], [7.546, 1.38, 7.85], [0.984, 8.976, 9.151], [9.69, 9.775, 12.546], [3.644, 0.997, 6.761], [3.87, 9.921, 6.331], [9.304, 4.615, 6.322], [4.022, 2.305, 11.626], [1.226, 3.705, 5.571], [9.062, 5.791, 9.646], [9.212, 3.823, 11.716], [8.76, 9.914, 6.504], [3.258, 1.998, 5.515], [0.162, 10.234, 9.748], [0.347, 0.323, 12.972], [5.959, 2.178, 9.797], [5.648, 4.545, 14.109], [5.908, 9.111, 12.771], [2.073, 2.758, 8.438], [8.744, 4.818, 20.872], [1.735, 9.046, 24.685], [6.994, 3.679, 21.12], [6.986, 7.641, 22.845], [-0.017, 7.932, 24.97], [-0.086, 7.686, 22.797], [0.228, 10.426, 22.14], [0.276, 3.617, 18.952], [8.657, 10.06, 20.868], [6.974, 5.097, 22.632], [6.955, 2.392, 22.78], [7.235, 8.738, 18.945], [1.744, 1.188, 22.425], [1.731, 6.342, 22.35], [-0.336, 8.587, 18.906], [8.733, 0.019, 26.073], [6.982, 4.117, 26.499], [3.481, 4.116, 26.507], [3.19, 3.604, 18.981], [6.985, 1.311, 26.448], [-0.015, 9.371, 26.497], [3.53, 7.691, 22.79], [3.45, 5.164, 22.652], [0.009, 5.159, 22.633], [8.732, 9.047, 24.684], [6.982, 9.369, 26.499], [3.482, 6.559, 26.45], [1.734, 5.266, 26.075], [8.73, 1.269, 24.489], [1.735, 0.016, 26.076], [-0.02, 6.56, 26.442], [8.72, 2.339, 20.872], [-0.021, 1.312, 26.446], [8.728, 1.013, 22.313], [8.714, 6.195, 22.399], [5.207, 4.819, 20.873], [5.233, 0.017, 26.076], [1.735, 3.797, 24.684], [6.981, 2.681, 24.973], [6.944, 10.384, 22.62], [5.229, 3.798, 24.686], [1.735, 1.27, 24.493], [3.483, 9.368, 26.503], [-0.033, 3.725, 21.142], [5.228, 6.52, 24.494], [-0.03, 2.427, 22.825], [5.23, 9.048, 24.683], [7.654, 4.592, 16.397], [8.732, 6.519, 24.489], [6.982, 7.932, 24.973], [5.231, 5.266, 26.077], [-0.186, 8.769, 21.044], [1.725, 7.931, 20.941], [6.981, 8.881, 21.199], [6.911, 3.616, 18.941], [3.67, 8.766, 20.998], [-0.014, 4.118, 26.499], [1.734, 6.52, 24.492], [3.486, 1.31, 26.452], [3.525, 2.431, 22.811], [6.984, 6.558, 26.443], [3.479, 3.748, 21.154], [5.236, 6.208, 22.397], [8.734, 3.795, 24.684], [3.483, 7.93, 24.974], [-0.016, 2.681, 24.972], [8.734, 5.266, 26.072], [2.048, 9.49, 16.5], [5.235, 1.012, 22.278], [3.645, 7.291, 16.492], [3.482, 2.68, 24.976], [5.231, 1.272, 24.492], [8.656, 7.913, 18.26], [-0.614, -0.174, 15.57], [8.946, 1.164, 15.99], [8.606, 8.21, 16.62], [8.977, 1.398, 17.714], [3.288, 8.818, 18.928], [3.434, 8.851, 17.163], [5.082, 3.733, 16.853], [10.152, 6.458, 12.856], [9.461, 2.535, 15.119], [1.199, 6.425, 13.568], [8.649, 6.243, 18.433], [7.254, 0.847, 15.763], [3.478, 5.043, 14.973], [5.282, 7.561, 20.884], [1.734, 3.031, 18.198], [1.735, 2.384, 20.863], [1.765, 1.353, 18.117], [8.675, 7.538, 20.879], [8.028, 4.164, 12.74], [5.345, 10.086, 20.693], [5.263, 2.301, 20.778], [5.925, 6.151, 17.897], [1.8, 3.644, 16.609], [9.086, 6.067, 14.052], [8.26, 10.262, 13.096], [6.44, 0.918, 18.345], [1.74, 4.948, 20.867], [4.748, 9.872, 16.779], [3.305, 10.428, 22.11], [6.417, 4.579, 17.527]]}, "run_times": ["melt and quench of 2 cells with the learned potential PET-MAD, 64 runs (175 atoms): 2,248 to 10,662 s each on 4 vCPUs (AMD EPYC, Intel Xeon).", "r²SCAN relaxation, 127 runs (175 atoms): 218 to 2,602 s each on 16 vCPUs (AMD EPYC, Intel Xeon).", "HSE06 single point, 2 runs (175 atoms): 895 to 1,028 s each on 16 vCPUs (AMD EPYC)."]}